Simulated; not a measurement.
{"property": "capture of carriers at a defect's level", "host": "Hf₀.₅Zr₀.₅O₂ in hafnia's polar orthorhombic form, with Hf and Zr in alternate (001) planes", "formula": "HfZrO4", "space_group": "Pc", "defect": "C on a site of O next to Ga on a site of Hf", "symbol": "C_O–Ga_Hf", "level": "(-1/-2)", "lies_on": "site 2 of O's 4 kinds (2 Hf and 1 Zr at a mean 2.11 Å in the crystal)", "method": "Every value is calculated by DFT, and not measured, in our plane-wave PAW DFT code. Each is under its method's name: the screened hybrid HSE06; DD-r²SCAN, which is r²SCAN with a share of 1/ε∞ = 0.205 of unscreened exact exchange; the middle-range hybrid HISS; or plain r²SCAN, whose gap is too narrow. The cell has 144 sites, on r²SCAN's lattice, with one mean-value k-point and smooth cutoffs centred on 510 eV (HSE06 and HISS) and 540 eV (DD-r²SCAN and r²SCAN). Each charge's start came from a search of many sites, shapes and spins in r²SCAN and HSE06, on an earlier build. HSE06 relaxed those starts. To find two states that a downhill path joins, one charge's structure is then given the other charge and relaxed. Each method relaxed both states at those spins, and followed each along the line through the minima, with closed shells kept unpolarised. Lower electronic states were searched for at both minima's structures, and not at the other points. The points take a looser SCF tolerance than the default, which moved a test's energy by under 0.2 meV. Where the carrier leaves its orbital on the defect, the difference of the two curves is extended as a straight line. Levels have Kumagai and Oba's correction (Phys. Rev. B 89, 195205), and count from that method's own band edges. The ions beyond the cell are added, as a second vibration that a point charge displaces, to the relaxation energies, Huang–Rhys factors, light, barriers and cross-sections. Cross-sections follow Alkauskas, Yan and Van de Walle (Phys. Rev. B 90, 075202), on each method's anharmonic curves. All take HSE06's electron–phonon coupling with the bands within 26 meV of the edge, uncorrected for the cell's charge, and a point charge's Sommerfeld factor at HSE06's harmonic mean mass. That analysis is by our own code. There is no spin–orbit coupling, dispersion term, vibrational entropy or narrowing of the gap by vibrations.", "lab_check": {"result": "This kind missed most of the marks that were set before it was compared with measurements. Only its levels passed. The figures are HSE06's, mostly for Si, Ge and GaN, and no gate oxide or silicon nitride was checked.", "levels": "Passed in HSE06 and DD-r²SCAN, and missed in the other two. 55 of 57 were found, and missed by 0.13 eV on average (10% of the gap), and by up to 0.67. DD-r²SCAN's missed by 0.13, HISS's by 0.18 and r²SCAN's by 0.28. Differences within a host missed by 0.14 eV, which is 90% of their mean size, though those over 0.2 eV had the right sign in 93% of pairs. The only three in oxides (Ga₂O₃ and ZnO) were all about 0.4 eV too shallow (34 to 71% of their depth). HSE06's gaps of GaN and AlN are 8% too narrow, and the other hybrids' 5 to 16% too wide. Oxides' gaps may be further off.", "relaxation_energies": "Missed. 20 were too large by 0.17 eV on average (53% of the measured mean), as an offset and not a factor, and the other hybrids' were larger still. In GaN about 0.07 eV of that comes from how the measured ones are defined. Changes within a host were good to 28%, and those over 0.1 eV had the right sign in 96% of pairs. Ten phonon energies were 37% too low, largely as they leave out the ions beyond the cell.", "light": "Missed. All 16 energies were too low, by 0.45 eV on average (17%; DD-r²SCAN's missed by 12% and HISS's by 11%) and by up to 1.3 in ZnO, though changes over 0.2 eV within a host all had the right sign. Ten widths in GaN were within 11% on average, but their order was unreliable.", "cross_sections": "Missed badly. 30 of 44 got a value. The 16 that release under three times their relaxation energy were off by a median factor of 10, and by up to 10⁵. The other 14 were off by a median factor of about 6,000, and by up to 10¹⁰ or more, nearly all too low, as were all 7 at attractive centres.", "barriers": "Missed. The cross-sections' own had a value for only 11, which missed by 0.02 eV on average, or as much as their size. Of the 16 classical barriers on the curves, 8 were under 0.1 eV, and the rest were 0.12 to 2.3 eV. So a high barrier or a small cross-section here doesn't show that the real capture is slow."}, "known_error": "A random sample, of 69 levels of 25 defects, was repeated in HSE06 in a cell about twice as large, at one k-point. In gaps over 2 eV the levels moved by 0.3% of the gap on average, the relaxation energies by 1.5% of their mean and the barriers by 5% of theirs. In narrower gaps those were 1.3%, 7% and 27%, the last mostly in a few cases. Cross-sections typically moved under twofold, but at worst by over 10⁵ (in Ge). By the later, fuller set of those repeats, about one in nine distances between the minima, and one in seven Huang–Rhys factors, moved by 10% or more. Searching 26 crossings in all coordinates changed their barriers by about 20% of their mean, and lowered 5 by over 0.1 eV. In a small cell, VASP's HSE06 repeated 172 sums of the two relaxation energies to 0.3% of their mean in the wider gaps, and to 0.5% in the narrower. In one more it ended in another electronic state, and was 55% higher. A barrier that rests on an extended curve is rough. Searching 61 defects again, with three times the random moves, found a lower state at 7 of their 183 stable charges (4%).", "definitions": "Q is the mass-weighted distance along the straight line from the higher charge's minimum (x = 0) to the lower's (x = 1). A charge's relaxation energy is its energy at the other's structure above its own minimum. Its phonon energy is from the cell's curvature along Q about that minimum, and its Huang–Rhys factor counts the phonons in its relaxation. A barrier on the curves is the least classical energy at which the two states meet, with the carrier at its band's edge. Tunnelling or a crossing off the line can make a real activation energy far lower, and a repulsive centre's field adds to it. Marcus's is (released − λ)²/4λ, for the mean relaxation energy λ, where the two are within twofold. A capture is inverted if it releases more than the final charge's relaxation energy. Light's energies are vertical ones, between the level and that band's edge. They're given where they lie in the gap and both charges keep the carrier on the defect, and don't show that it glows. A width is at half height, for a Gaussian. It takes one vibration along the line for all those in the cell, and so is narrower than they would give wherever soft and stiff ones both take part. A cross-section is for direct capture by many phonons alone, into one final structure, and is the coefficient over √(3kT/m), with the density-of-states mass. It leaves out capture through excited or hydrogen-like states, other vibrations, Auger capture and light, so a real one can be far larger. The carrier is taken to be in its band, though many oxides trap holes by themselves. A host's atom between the sites, with an empty site beside it, has sometimes just swung aside by about 1 Å, with its bonds whole. A small v is a vacancy.", "notes_with_values_in_HSE06_unless_they_name_another_method": ["In this host HSE06 traps a hole with no defect, about 0.35 eV from its band's edge. So a defect binds one only by as much as its level is deeper than that.", "Some of these results are doubtful; see the notes after them."], "band_gap_eV": {"HSE06": 5.62, "DD-r²SCAN": 6.33, "HISS": 6.49, "r²SCAN": 4.47}, "level_above_valence_band_eV": {"HSE06": 5.42, "DD-r²SCAN": 5.85, "HISS": 6.19, "r²SCAN": 4.57}, "distance_between_the_minima_u½Å": {"HSE06": 2.66, "DD-r²SCAN": 2.73, "HISS": 2.6, "r²SCAN": 2.48}, "longest_move_of_an_atom_Å": {"HSE06": 0.25, "DD-r²SCAN": 0.27, "HISS": 0.26, "r²SCAN": 0.23}, "part_of_each_relaxation_energy_from_ions_beyond_the_cell_eV": 0.29, "states": [{"charge": -1, "net_spin_μB": 0, "structure_in_HSE06": "One C lies 0.59 Å from a 3-fold site of O, with 1 O at 1.51 Å, 1 Ga at 1.99 Å, 2 Zr at 2.22 to 2.66 Å and 1 Hf at 2.29 Å. One Ga lies on a 7-fold site of Hf, with 5 O at 1.96 to 2.48 Å and 1 C at 1.99 Å. Those two atoms are 1.99 Å apart. Of the host's other atoms, these have drawn apart: Hf–O from 2.14 to 2.97 Å.", "relaxation_energy_eV": {"HSE06": 0.99, "DD-r²SCAN": 1.05, "HISS": 1.05, "r²SCAN": 0.87}, "phonon_energy_meV": {"HSE06": 29, "DD-r²SCAN": 29, "HISS": 31, "r²SCAN": 28}, "Huang_Rhys_factor": {"HSE06": 28.0, "DD-r²SCAN": 29.0, "HISS": 28.0, "r²SCAN": 24.0}}, {"charge": -2, "net_spin_μB": 1, "structure_in_HSE06": "One C lies 0.69 Å from a 3-fold site of O, with 1 O at 1.51 Å, 1 Ga at 2.02 Å, 2 Zr at 2.20 to 2.54 Å and 1 Hf at 2.26 Å. One Ga lies on a 7-fold site of Hf, with 5 O at 1.97 to 2.44 Å and 1 C at 2.02 Å. Those two atoms are 2.02 Å apart. Of the host's other atoms, these have drawn apart: Hf–O from 2.14 to 2.83 Å.", "relaxation_is_a_rough_one_from_an_extended_curve_in": "HSE06, DD-r²SCAN, HISS and r²SCAN", "relaxation_energy_eV": {"HSE06": 0.87, "DD-r²SCAN": 0.83, "HISS": 0.91, "r²SCAN": 0.78}, "phonon_energy_meV": {"HSE06": 28, "DD-r²SCAN": 29, "HISS": 30, "r²SCAN": 25}, "Huang_Rhys_factor": {"HSE06": 24.0, "DD-r²SCAN": 23.0, "HISS": 24.0, "r²SCAN": 23.0}}], "electron_capture": {"reaction": "C_O–Ga_Hf(-1) + e⁻ → C_O–Ga_Hf(-2)", "centre": "repulsive", "energy_released_eV": {"HSE06": 0.2, "DD-r²SCAN": 0.48, "HISS": 0.3, "r²SCAN": -0.1}, "barrier_rests_on_an_extended_curve_in": "HSE06, DD-r²SCAN and r²SCAN", "barrier_on_the_curves_eV": {"DD-r²SCAN": 0.05}, "Marcus's_barrier_eV": {"HSE06": 0.14, "DD-r²SCAN": 0.06, "HISS": 0.12, "r²SCAN": 0.26}, "absorbed_light_that_frees_the_carrier_eV": {"HSE06": 1.19, "DD-r²SCAN": 1.53, "HISS": 1.36, "r²SCAN": 0.77}, "direct_multiphonon_cross_section_at_300_K_cm²": {"HSE06": 1.5e-18, "DD-r²SCAN": 7.2e-17, "HISS": 3.6e-18, "r²SCAN": 7.6e-21}, "its_range_among_the_hybrids_in_decades": 1.7, "in_HSE06": {"coupling_eV_per_u½Å": 0.032, "coupling_taken_at": "C_O–Ga_Hf(-2)", "Sommerfeld_factor_at_300_K": 0.015, "coefficient_at_300_K_cm³_per_s": 1.3e-11, "cross_section_cm²": {"150 K": 4.5e-20, "450 K": 7.9e-18}, "its_activation_energy_near_300_K_eV": 0.12}}, "hole_capture": {"reaction": "C_O–Ga_Hf(-2) + h⁺ → C_O–Ga_Hf(-1)", "centre": "attractive", "energy_released_eV": {"HSE06": 5.42, "DD-r²SCAN": 5.85, "HISS": 6.19, "r²SCAN": 4.57}, "barrier_on_the_curves_eV": {"HSE06": "over 2.5", "DD-r²SCAN": "over 2.5", "HISS": "over 2.5", "r²SCAN": "over 2.5"}, "Marcus's_barrier_eV": {"HSE06": "over 2.5", "DD-r²SCAN": "over 2.5", "HISS": "over 2.5", "r²SCAN": "over 2.5"}, "emitted_light_eV": {"HSE06": 4.43, "DD-r²SCAN": 4.8, "HISS": 5.14, "r²SCAN": 3.7}, "its_width_at_0_K_eV": {"HSE06": 0.5, "DD-r²SCAN": 0.51, "HISS": 0.51, "r²SCAN": 0.49}, "doubts_on_the_cross_section": "In HSE06 the capture releases over three times its relaxation energy, where one vibration gives far too little, and other routes usually take over. An attractive centre often captures much faster through its hydrogen-like states.", "direct_multiphonon_cross_section_at_300_K_cm²": {"HSE06": "under 1e-24", "DD-r²SCAN": "under 1e-24", "HISS": "under 1e-24", "r²SCAN": "under 1e-24"}, "in_HSE06": {"coupling_eV_per_u½Å": 0.0062, "coupling_taken_at": "C_O–Ga_Hf(-2)", "Sommerfeld_factor_at_300_K": 18.0}}, "agreement_between_methods": {"the_level_lies": {"in the gap's upper half": "HSE06, DD-r²SCAN and HISS", "outside the gap": "r²SCAN"}, "the_lower_barrier_on_the_curves_is": {"the electron's": "HSE06, DD-r²SCAN, HISS and r²SCAN"}, "the_electron's_capture_is": {"not inverted": "HSE06, DD-r²SCAN, HISS and r²SCAN"}, "the_hole's_capture_is": {"inverted": "HSE06, DD-r²SCAN, HISS and r²SCAN"}, "range_of_λ_among_the_hybrids_as_percent_of_its_mean": 5}, "atoms_in_HSE06": {"orbital_that_takes_the_carrier": "By Löwdin's projections at x = 0.5 and one k-point, which can make like atoms differ, it has 41% on Zr1 (mostly d), 14% on Zr3 (mostly d) and 10% on Hf1 (mostly d), and 8% on the half of the atoms that is furthest from the defect.", "bonds_and_near_distances_that_change_most_Å_from_-1_to_-2": ["O7–Hf4 3.172 → 2.891", "Hf3–O1 2.966 → 2.832", "Zr1–O11 2.577 → 2.709", "Zr2–C1 2.657 → 2.535", "O9–Hf2 2.238 → 2.121", "Zr1–O10 2.029 → 2.109"], "columns": "atom | place at x = 0, in Å from the defect's middle | move to x = 1, in Å | moments at x = 0 and 1, in μB | Bader charges likewise", "nearest_atoms": ["C1 | -0.63 0.55 -0.54 | -0.09 -0.04 -0.01 | 0.00 0.02 | -0.89 -0.96", "Ga1 | 0.63 -0.55 0.54 | -0.02 0.00 -0.02 | 0.00 0.02 | 1.79 1.78", "O1 | -2.11 0.28 -0.39 | -0.08 -0.06 0.10 | 0.00 0.02 | -1.24 -1.24", "O2 | 1.16 0.31 2.22 | -0.01 0.00 -0.02 | 0.00 0.00 | -1.36 -1.36", "O3 | -0.77 -1.70 1.53 | 0.01 -0.01 0.00 | 0.00 0.01 | -1.37 -1.37", "O4 | 2.28 0.34 -0.42 | -0.01 0.00 0.02 | 0.00 0.00 | -1.37 -1.37", "O5 | 1.86 -2.01 1.54 | 0.01 -0.01 0.01 | 0.00 0.00 | -1.37 -1.37", "Zr1 | 0.21 1.84 -2.14 | -0.10 0.01 0.06 | 0.00 0.40 | 2.60 2.33", "Hf1 | -1.97 2.16 0.40 | 0.02 0.03 -0.05 | 0.00 0.12 | 2.65 2.58", "O6 | 1.73 -2.15 -1.00 | -0.03 0.02 0.02 | 0.00 0.00 | -1.37 -1.38", "Zr2 | -2.19 -0.73 -2.27 | 0.01 0.03 0.03 | 0.00 0.01 | 2.69 2.67", "O7 | -1.46 0.97 -3.11 | 0.07 -0.15 -0.19 | 0.00 0.03 | -1.36 -1.37", "O8 | -1.17 -2.08 -1.15 | -0.01 -0.02 0.00 | 0.00 0.00 | -1.32 -1.32", "O9 | -0.93 3.38 -0.93 | 0.07 0.13 0.07 | 0.00 0.04 | -1.40 -1.43", "O10 | 1.22 0.34 -3.07 | -0.01 -0.01 0.03 | 0.00 0.01 | -1.37 -1.38", "Hf2 | 0.68 4.34 0.29 | 0.02 0.00 0.01 | 0.00 0.03 | 2.77 2.75", "Hf3 | -4.77 -0.78 0.39 | 0.02 0.00 0.01 | 0.00 0.00 | 2.75 2.74", "Zr3 | -2.31 4.33 -2.25 | 0.02 -0.06 0.00 | 0.00 0.12 | 2.73 2.66", "Hf4 | 0.65 -0.70 -4.79 | -0.03 0.04 0.04 | 0.00 0.01 | 2.78 2.77", "O11 | 1.98 3.07 -3.55 | 0.01 0.02 -0.02 | 0.00 0.00 | -1.38 -1.37"]}, "curves_in_HSE06": {"columns": "x | Q in u½Å | the cell's energy in eV above its own minimum, of C_O–Ga_Hf(-1) | of C_O–Ga_Hf(-2). Brackets mark a point that the curve leaves out, as one charge's electrons are changing their state there or before it, and a dash one that wasn't obtained.", "points": ["-1.84 | -4.88 | 2.620 | (2.855)", "-1.37 | -3.65 | 1.415 | (1.685)", "-0.91 | -2.43 | 0.609 | (0.910)", "-0.45 | -1.19 | 0.142 | (0.469)", "0.00 | 0.00 | 0.000 | (0.338)", "0.25 | 0.66 | 0.044 | (0.285)", "0.50 | 1.33 | 0.176 | 0.144", "0.75 | 1.99 | 0.397 | 0.039", "1.00 | 2.66 | 0.707 | 0.000", "1.48 | 3.94 | 1.569 | 0.166", "1.91 | 5.07 | 2.622 | 0.619", "2.34 | 6.22 | 4.003 | 1.413", "2.78 | 7.40 | 5.767 | 2.612"]}, "host_crystal": {"primitive_cell_Å": ["0.0000 5.0511 0.0000", "-0.0077 0.0000 5.0781", "5.2654 0.0000 -0.0080"], "supercell_matrix": [[-2, 1, -1], [1, -2, -1], [-1, -2, 1]], "nearest_image_Å": 12.5, "means_over_directions_in_r²SCAN": {"optical_permittivity": 4.88, "static_permittivity": 23.6, "mean_longitudinal_optical_phonon_meV": 83}, "masses_of_one_band_and_valley_in_HSE06": {"electron": {"density_of_states": 1.8, "harmonic_mean": 1.8}, "hole": {"density_of_states": 2.5, "harmonic_mean": 1.7}}}, "notes_on_the_results": {"notes_with_values_in_HSE06_unless_they_name_another_method": ["C_O–Ga_Hf(-1) is never the lowest charge (a negative U), by at least 0.25 eV: +1 and -3 are equal at 3.58 eV from the valence band's edge, though their lowest states and its own aren't all on one kind of site.", "This C_O–Ga_Hf(-2) lies 1.89 eV above the lowest that was found at that charge, which lies on site 4 of O's 4 kinds (2 Hf and 2 Zr at a mean 2.19 Å in the crystal). The level between the two charges' lowest states, which needs a change of site, is at 3.53 eV from the valence band's edge.", "C_O–Ga_Hf(-2) is never the lowest charge (a negative U), by at least 0.20 eV: +1 and -3 are equal at 3.58 eV from the valence band's edge.", "In r²SCAN the level lies outside the gap, so one of the two charges would give up its carrier to a band.", "With no defect, this host traps electrons in HSE06, and this level is little deeper than that, if at all. "]}, "run_times": ["HSE06 relaxation and search for lower electronic states in our DFT code, 4 runs (144 atoms): 30 to 76 s each on one H100.", "HSE06 in our DFT code: both charges' relaxations, the points of both curves, and the searches for lower electronic states (144 atoms): 220 s on one H100.", "HSE06 relaxation of the perfect supercell, and band edges in the primitive cell, in our DFT code (144 atoms): 24 s on one H200.", "HSE06 electron–phonon couplings with the band edges in our DFT code (144 atoms): 103 s on one H100.", "DD-r²SCAN in our DFT code: both charges' relaxations, the points of both curves, and the searches for lower electronic states (144 atoms): 357 s on one H100.", "DD-r²SCAN relaxation of the perfect supercell, and band edges in the primitive cell, in our DFT code (144 atoms): 24 s on one H200.", "HISS in our DFT code: both charges' relaxations, the points of both curves, and the searches for lower electronic states (144 atoms): 293 s on one H100.", "HISS relaxation of the perfect supercell, and band edges in the primitive cell, in our DFT code (144 atoms): 34 s on one H200.", "r²SCAN in our DFT code: both charges' relaxations, the points of both curves, and the searches for lower electronic states (144 atoms): 919 s on 32 vCPUs (Intel Xeon 6975P-C).", "r²SCAN relaxation of the perfect supercell, and band edges in the primitive cell, in our DFT code (144 atoms): 17 s on 32 vCPUs (AMD EPYC)."]}